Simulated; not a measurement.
{"formula": "P2S7", "space_group": "P2_1/c", "property": "point defect", "of": {"defect": "Se on S's site", "site": ["S", "4e", 0.0325, 0.6461, 0.8224]}, "method": {"name": "r²SCAN+rVV10 supercell at one k-point, searched from several starting structures in PBEsol, corrected for its size, and set against HSE06's band edges", "program": "VASP 6.6.1, with our DFT code for the band edges and the permittivity, and pydefect 0.10.1 for the correction"}, "notes": ["An electron that might trap itself beside it wasn't sought. Only the nearest neighbours are listed, so longer bonds may be left out. HSE06 often makes so wide a gap too narrow, by a few tenths of an eV or, in the widest, by over 2 eV, so levels may lie further from one edge or both than is given, and one just inside the true gap may be missed. The edges' error also passes into the formation energies of charged states, and of those with a shallow or localised carrier.", "The remaining notes are on the crystal's structure and ground state.", "The gap in r²SCAN+rVV10 is typically 20 to 30% too narrow, by our tests."], "caution": "Some of these results are doubtful; see the notes after them.", "structure": {"cell": {"a": 6.506, "b": 10.755, "c": 12.64, "beta": 93.64}, "sites": [["P", "4e", 0.02, 0.1824, 0.1005], ["P", "4e", 0.3432, 0.7059, 0.8197], ["S", "4e", 0.0325, 0.6461, 0.8224], ["S", "4e", 0.0766, 0.2204, 0.9414], ["S", "4e", 0.1533, 0.6571, 0.1058], ["S", "4e", 0.2336, 0.0708, 0.1548], ["S", "4e", 0.2875, 0.6205, 0.3942], ["S", "4e", 0.404, 0.7404, 0.6605], ["S", "4e", 0.4476, 0.0969, 0.6187]], "relaxed_in": "r²SCAN+rVV10", "starting_structure": "a calculated one from the Materials Project"}, "values": {"host_band_gap_eV": 2.96, "stable_charges": [0], "further_charges_may_be_stable": true, "transition_levels": [], "formation_energy_with_fermi_level_at_valence_band_top_eV": {"0": 0.16}, "formation_energy_with_fermi_level_in_mid_gap_eV": 0.16, "growth_for_these_energies": {"favours_the_defect": "most", "chemical_potentials_from_elements_at_0_K_eV": {"Se": 0.0, "S": -0.04}, "in_equilibrium_with": ["elemental Se", "solid P₄S₁₀ from the Materials Project"]}}, "ground_state": {"method": "r²SCAN+rVV10", "program": "our DFT code", "energy_above_hull_meV_per_atom": 0, "magnetic_order": "none"}, "notes_on_the_results": {"notes": ["Charges from +2 to −2 were calculated, in a supercell of 72 atoms whose images lie 12.6 Å apart. There, at one mean-value k-point, away from Γ, VASP relaxed 18 defect structures with PBEsol, and then, with r²SCAN+rVV10, the best at each charge that the defect held. A relaxation stops, often at its first step in the second functional, once it is predicted to gain under 4 meV more in the first or 8 meV in the second, and that gain is counted. One that runs out of steps may have up to 50 meV left. The size correction (after Kumagai and Oba) uses a static permittivity of 4.6 to 6.9 by axis. Of three sites it is on the one that is lowest at a charge of 0, by 0.05 and 0.12 eV in PBEsol. Its other charges were started only there, and on another site its levels may differ. Of the seven sites that S has, only three were calculated.", "Aligned by the mean electrostatic potential, HSE06's valence-band top lies 0.37 eV below r²SCAN+rVV10's, and its conduction-band bottom 0.34 eV above r²SCAN+rVV10's, whose gap is 2.26 eV with the supercell's settings. Unless it is said below, a deep level stays put while those edges move, so its depth changes by that edge's shift.", "At a charge of 0, it has 2 P at 2.27 to 2.30 Å, where S had 2 P at 2.12 Å. At a charge of −1, with one unpaired electron and 70% of the atoms' spin on one P and two S, it has 2 P at 2.28 to 2.31 Å, where S had 2 P at 2.12 Å.", "At a charge of −1, but for the move of the conduction-band bottom to HSE06's, electrons are bound hardly more deeply than in the perfect crystal, if at all, and may lie on the host. So that charge isn't counted. Whether a charge more negative than 0 is stable isn't known, since that turns on an energy that this method can't give.", "These numbers aren't settled, and are only for information. With the Fermi level at the valence-band top, the formation energy came out at 3.10 eV at a charge of −1 and 6.06 eV at −2. Counted from the valence-band top, the runs put the level (0/−1) at 2.94 eV."], "on_the_method": {"known_error": "This sort of defect wasn't checked systematically, but donors' levels deeper than 0.1 eV were 0.4 eV from measured ones on average, and anion vacancies' 0.6 eV; formation energies were 0.5 eV off for Schottky and Frenkel pairs, nearly all in halides, and a like calculation of neutral oxygen vacancies was 0.8 eV off."}}, "run_times": {"this_property": ["Our DFT code, r²SCAN single point (36 atoms, 12 k-points): 14 s on 4 vCPUs (AMD EPYC).", "Our DFT code, r²SCAN single point (36 atoms, 54 k-points): 11 s on 16 vCPUs (AMD EPYC).", "Our DFT code, r²SCAN single point with band energies, 3 runs (36 atoms, 12 k-points): from 10 s (bands at 9 k-points) to 25 s (bands at 61 k-points) on 16 vCPUs (AMD EPYC), summing to 51 s.", "Our DFT code, HSE06 single point with band energies (36 atoms, 8 k-points, bands at 2 k-points): 2.9 min on 32 vCPUs (AMD EPYC).", "Our DFT code, r²SCAN single point with band energies (36 atoms, 24 k-points, bands at 4 k-points): 12 s on 16 vCPUs (AMD EPYC).", "Our DFT code, r²SCAN DFPT Γ-point phonons, permittivity and Born charges with their ground state (36 atoms, 24 k-points, further k-points of its own for the field's response): 3.0 min on 16 vCPUs (AMD EPYC).", "pydefect, finite-size charge corrections, 15 runs: 2 to 3 s each on 4 vCPUs (AMD EPYC), summing to 42 s.", "Its runs, timed or not, include those on the perfect crystal, and any on an element, but not those behind its hull of competing phases."]}}